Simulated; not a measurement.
{"formula": "Ba6RhS2I3", "space_group": "C2/m", "property": "magnetic ground state among collinear orders", "method": {"name": "r²SCAN+rVV10", "program": "dft", "known_error": "On metals with no moment on V to Ni or in an f shell in our tests, it told rightly whether a magnet has a net moment or is an antiferromagnet in 4 of 7, gave moments to 7 of 18 that have no magnetic order, and made weak magnets' moments several times too large. Its competing phases and elements may have used any of our builds. Put on one zero, their energies agreed within 0.13 meV per atom in nine of ten, but about one magnetic run in fifty ended in another state."}, "notes": ["The moments are spins alone, and a site's is that within a sphere whose radius is about 0.4 of its atom's shortest bond.", "A label such as Ba1 counts that element's sites, in the structure's order.", "The values with spin–orbit coupling rest on a further run, with no atom moved and the spins started along c. All the others leave it out.", "The polarisation is averaged over about 0.1 eV.", "r²SCAN+rVV10 can give a metal moments that are too large, or that the real one lacks, and can choose the wrong order."], "caution": "Some of these results are doubtful; see the notes after them.", "structure": {"cell": {"a": 8.047, "b": 13.801, "c": 8.676, "beta": 108.71}, "sites": [["Ba", "4i", 0.2673, 0, 0.7951], ["Ba", "8j", 0.2243, 0.1577, 0.1973], ["Rh", "2a", 0, 0, 0], ["S", "4g", 0, 0.3304, 0], ["I", "2d", 0, 0.5, 0.5], ["I", "4h", 0, 0.1712, 0.5]], "relaxed_in": "r²SCAN+rVV10", "starting_structure": "a calculated one from the Alexandria database"}, "values": {"magnetic_order": "ferromagnetic", "kind_of_order_is_decided_in_this_method": true, "net_moment_μB_per_formula_unit": 1.82, "magnetisation_T": 0.046, "site_moments_μB": {"Ba1": 0.08, "Ba2": 0.06, "Rh": -0.09}, "spin_polarisation_at_fermi_level_percent": 22, "with_spin_orbit": {"net_spin_moment_μB_per_formula_unit": 1.81}, "without_it_on_the_same_k_points": {"net_spin_moment_μB_per_formula_unit": 1.81}, "list_of_orders": [{"order": "parallel spins", "energy_meV_per_magnetic_atom": 0}, {"order": "no moments", "energy_meV_per_magnetic_atom": 71}]}, "ground_state": {"method": "r²SCAN+rVV10", "program": "dft", "energy_above_hull_meV_per_atom": 12}, "notes_on_the_results": {"notes": ["By their coarse meshes of k-points, the list's energies can be several meV off.", "This is the lowest state found from seven collinear starts. The list's distances and energies, per Rh, are from rougher runs with fewer k-points, on the structure relaxed from parallel spins. With the two compared states relaxed and with the full k-points, the best other state lies 31 meV per Rh higher. Most of the moment lies outside the spheres of the atoms that count as magnetic, so these energies aren't couplings between those atoms' spins.", "The minority spin has a gap of 1.38 eV, with the Fermi level within 0.05 eV of its upper edge."]}}